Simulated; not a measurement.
{"formula": "Sr2Ge", "space_group": "P6_3/mmc", "property": "electric field gradients and quadrupole couplings", "method": {"name": "r²SCAN", "program": "dft", "known_error": "In our tests on 74 crystals, 83 quadrupole couplings of various elements lay typically 10% from the measured ones, and within 25% four times in five, though small ones can be far off."}, "notes": ["The gradients are for atoms at rest. Vzz is the tensor's principal value of largest size. A coupling is the size of eQVzz/h, for the isotope's tabulated quadrupole moment Q (Stone, IAEA, INDC(NDS)-0833, 2021). A site's number counts its element's sites in the structure's order."], "caution": "Some of these results are doubtful; see the notes after them.", "structure": {"cell": {"a": 5.414, "c": 7.599}, "sites": [["Sr", "2a", 0, 0, 0], ["Sr", "2c", "1/3", "2/3", 0.25], ["Ge", "2d", "1/3", "2/3", 0.75]], "relaxed_in": "r²SCAN", "starting_structure": "a calculated one from the Alexandria database"}, "values": {"sites": {"Sr1": {"Vzz_1e21_V_per_m2": -0.45, "asymmetry": 0.0, "isotope": "87Sr", "quadrupole_coupling_size_MHz": 3.34, "highest_NQR_line_MHz": 0.557}, "Sr2": {"Vzz_1e21_V_per_m2": 4.51, "asymmetry": 0.0, "isotope": "87Sr", "quadrupole_coupling_size_MHz": 33.3, "highest_NQR_line_MHz": 5.55}, "Ge": {"Vzz_1e21_V_per_m2": 4.39, "asymmetry": 0.0, "Vzz_axis": "along c", "isotope": "73Ge", "quadrupole_coupling_size_MHz": 20.8, "highest_NQR_line_MHz": 3.47}}}, "ground_state": {"method": "r²SCAN", "program": "dft", "energy_above_hull_meV_per_atom": 84, "magnetic_order": "none"}, "notes_on_the_results": {"notes": ["By Löwdin's projections, Ge's p orbital along the axis of Vzz holds 1.05 electrons, and the two across it 1.11 each on average. These counts move charge from anions to cations, so they compare only between sites with like neighbours, and to about 0.03 electron. In our tests an imbalance of under 0.2 electron followed the gradient poorly.", "At Sr1 and Sr2, a coarser mesh of k-points may change the gradient by up to a quarter, or by 0.04 × 10²¹ V/m² where it is small.", "The remaining notes are on the crystal's structure and ground state.", "The crystal lies 84 meV per atom above another structure of this formula, a measured one (COD 1520914) in space group Pnma."]}, "run_times": {"this_property": ["r²SCAN single point with electric field gradients (6 atoms, 2,475 k-points): 9 s on 16 vCPUs (Intel Xeon).", "r²SCAN single point with electric field gradients (6 atoms, 1,296 k-points): 17 s on 4 vCPUs (Intel Xeon).", "r²SCAN single point (6 atoms, 567 k-points): 15 s on 4 vCPUs (Intel Xeon).", "Together these used 4.5 vCPU-minutes."]}}